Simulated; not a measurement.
{"formula": "CuGeO3", "space_group": "P-1", "property": "Bader charges", "method": {"name": "r²SCAN+U (U = 3 eV on Cu), with Bader's analysis of the density", "program": "our DFT code", "known_error": "In our tests on over 100 crystals, our DFT code's and VASP's mean charges of an element differed by 0.01 e in the median, and by about 0.3 e at most, in perchlorates, where our DFT code's match a calculation with all the electrons."}, "notes": ["Sites are numbered by element in the order of the structure's list, and are given only where an element's atoms differ by 0.05 e or more.", "A Bader charge is not an oxidation state: in a salt it's usually smaller, and in an alloy it also counts how the atoms share the space.", "Our own script averages the atoms' charges, and gives any maximum of the density on a bond between two like atoms of a non-metal or metalloid to those atoms.", "The remaining notes are on the crystal's structure and ground state.", "In our tests on ten oxides and oxychlorides of divalent Cu, the gap in r²SCAN with a U missed measured ones by 0.4 eV on average, and was from 1.0 too narrow to 0.4 too wide.", "r²SCAN+U can choose the wrong magnetic order, or give one to a crystal that really has none."], "caution": "The crystal's structure or ground state is in some doubt; see the notes after the results.", "values": {"mean_charges_e": {"Cu": 1.29, "Ge": 2.46, "O": -1.25}, "charges_of_unlike_sites_e": {"O1": -1.24, "O2": -1.28, "O3": -1.24, "O4": -1.23, "O5": -1.22, "O6": -1.29}, "mean_basin_volumes_Å3": {"Cu": 9.5, "Ge": 7.8, "O": 13.1}}, "structure": {"cell": {"a": 5.114, "b": 6.318, "c": 7.264, "alpha": 86.56, "beta": 76.6, "gamma": 82.1}, "sites": [["Cu", "2i", 0.2452, 0.0915, 0.3994], ["Cu", "2i", 0.25, 0.7203, 0.7646], ["Ge", "2i", 0.2057, 0.61, 0.2875], ["Ge", "2i", 0.274, 0.1976, 0.8951], ["O", "2i", 0.0983, 0.1425, 0.1195], ["O", "2i", 0.0951, 0.4257, 0.7894], ["O", "2i", 0.1237, 0.8032, 0.462], ["O", "2i", 0.3735, 0.3743, 0.3609], ["O", "2i", 0.3775, 1.0044, 0.7218], ["O", "2i", 0.424, 0.7064, 0.0845]], "relaxed_in": "r²SCAN+U (U = 3 eV on Cu)", "starting_structure": "a calculated one from the Alexandria database"}, "ground_state": {"method": "r²SCAN+U", "program": "our DFT code", "energy_above_hull_meV_per_atom": 39, "magnetic_order": "antiferromagnetic", "kind_of_order_is_decided_in_this_method": false}, "notes_on_the_results": {"notes": ["The remaining notes are on the crystal's structure and ground state.", "Another structure of this formula, a measured one (COD 1539510) in space group Pmma, lies 20 meV per atom below the crystal.", "The magnetic order is undecided, since the lowest states are too close to rank with confidence."]}, "run_times": {"this_property": ["Our DFT code, r²SCAN+U single point with Bader charges (40 atoms, 96 k-points, spin-polarised): 2.7 min on 16 vCPUs (AMD EPYC)."]}}